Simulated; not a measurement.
{"formula": "Sr3LaTa3O12", "space_group": "R3m", "property": "Seebeck coefficient against doping and temperature", "of": {"carriers": "electrons"}, "method": {"name": "Boltzmann equation at a constant relaxation time, on HSE06's bands with spin–orbit coupling, as our own script fitted them to its levels and r²SCAN's", "program": "The DFT code and BoltzTraP2 26.3.1", "known_error": "In our only tests with gaps over 1 eV in r²SCAN, on three oxides and TiCoSb, whose gaps reach 2.2 eV, it fell short of all 14 measured coefficients, typically by a third. Our checks add no k-points between the lines that a note describes, so a value can occasionally be off by several times what they show, above all where many bands cross near an edge, as in a supercell."}, "notes": ["Each mass is that of one parabolic band with as many electrons and the same conductivity or Seebeck coefficient.", "The values without an axis are for grains of all orientations side by side.", "While one sign of carrier conducts, the coefficient depends on how the relaxation time changes with energy, and not on its length. The second set of values has scattering in proportion to the density of states, which in doped crystals missed measurements by more, nearly always falling short, and sometimes had the wrong sign.", "Doping only moves the Fermi level in the static crystal's bands, which is crude at 10²¹ per cm³. Phonon drag and polarons are left out, and whether the crystal can be so doped or so heated isn't calculated.", "The remaining notes are on the crystal's structure and ground state.", "In a wide-gap oxide of Ti, V, Nb, Ta, Mo or W, the gap in r²SCAN is typically 0 to 15% below the measured edge of absorption, by our tests.", "With spin–orbit coupling a gap in r²SCAN is usually too narrow, so it needn't be nearer the real one than the gap without."], "caution": "Some of these results are doubtful; see the notes after them.", "structure": {"cell": {"a": 5.638, "c": 27.169}, "sites": [["Sr", "3a", 0, 0, 0], ["Sr", "3a", 0, 0, 0.1495], ["Sr", "3a", 0, 0, 0.5722], ["La", "3a", 0, 0, 0.4277], ["Ta", "3a", 0, 0, 0.2852], ["Ta", "3a", 0, 0, 0.7091], ["Ta", "3a", 0, 0, 0.8616], ["O", "9b", 0.1628, 0.8372, 0.4951], ["O", "9b", 0.1663, 0.8337, 0.9103], ["O", "9b", 0.1666, 0.8334, 0.3261], ["O", "9b", 0.1693, 0.8307, 0.7418]], "relaxed_in": "r²SCAN", "starting_structure": "a calculated one from the Materials Project"}, "values": {"net_doping_per_cm3": [1e+18, 1e+19, 1e+20, 1e+21], "seebeck_coefficient_microvolt_per_K": {"300 K": [-528, -334, -170, -66], "600 K": [-659, -462, -273, -119], "900 K": [-727, -529, -335, -160]}, "seebeck_coefficient_with_scattering_by_density_of_states_microvolt_per_K": {"300 K": [-444, -249, -85, -35], "600 K": [-560, -363, -180, -68], "900 K": [-638, -440, -250, -108]}, "seebeck_coefficient_by_axis_microvolt_per_K": {"a": {"300 K": [-532, -338, -175, -70], "600 K": [-667, -470, -280, -123], "900 K": [-734, -536, -341, -164]}, "c": {"300 K": [-506, -311, -140, -3], "600 K": [-598, -401, -208, -37], "900 K": [-646, -448, -252, -69]}}, "conductivity_over_relaxation_time_1e18_per_ohm_m_s": {"300 K": [0.026, 0.26, 2.4, 19], "600 K": [0.022, 0.22, 2.1, 19], "900 K": [0.02, 0.2, 1.9, 18]}, "conductivity_over_relaxation_time_by_axis_1e18_per_ohm_m_s": {"a": {"300 K": [0.033, 0.33, 3.1, 27], "600 K": [0.029, 0.29, 2.9, 26], "900 K": [0.027, 0.27, 2.7, 25]}, "c": {"300 K": [0.012, 0.12, 0.99, 3.4], "600 K": [0.0072, 0.071, 0.64, 2.9], "900 K": [0.0046, 0.046, 0.42, 2.4]}}, "fermi_level_above_the_conduction_band_bottom_eV": {"300 K": [-0.09, -0.03, 0.05, 0.19], "600 K": [-0.25, -0.13, 0.0, 0.18], "900 K": [-0.44, -0.26, -0.08, 0.15]}, "conductivity_mass_in_electron_masses": {"300 K": [1.1, 1.1, 1.2, 1.5], "600 K": [1.3, 1.3, 1.3, 1.5], "900 K": [1.4, 1.4, 1.5, 1.6]}, "seebeck_mass_in_electron_masses": {"300 K": [1.3, 1.3, 1.6, 2.3], "600 K": [1.8, 1.8, 1.9, 2.2], "900 K": [2.0, 2.0, 2.1, 2.2]}, "highest_power_factor_over_relaxation_time_1e10_W_per_m_K2_s": {"300 K": 8.8, "600 K": 26, "900 K": 45}, "doping_at_that_power_factor_per_cm3": {"300 K": 5e+20, "600 K": 9e+20, "900 K": 1e+21}, "seebeck_coefficient_at_that_power_factor_microvolt_per_K": {"300 K": -95, "600 K": -128, "900 K": -160}, "with_a_coefficient_of_at_least_100_microvolt_per_K": {"highest_power_factor_over_relaxation_time_1e10_W_per_m_K2_s": {"300 K": 8.8}, "doping_at_that_power_factor_per_cm3": {"300 K": 4e+20}, "seebeck_coefficient_at_that_power_factor_microvolt_per_K": {"300 K": -102}}, "gap_of_these_bands_eV": 4.68}, "ground_state": {"method": "r²SCAN", "program": "dft", "energy_above_hull_meV_per_atom": 33, "magnetic_order": "none"}, "notes_on_the_results": {"notes": ["The bands are r²SCAN's, corrected by a fit to HSE06's own levels at 35 k-points. Near the edges the fit misses a point that is left out of it by about 7 meV, on average.", "The bands have a gap of 4.68 eV, against a gap of 3.71 eV in r²SCAN with spin–orbit coupling. HSE06 places f bands only roughly, so these results would be unreliable if the narrow f bands of La lay near a band edge, which this calculation doesn't tell.", "Within 0.3 eV of their bottom, the conduction bands have minima at Γ (one valley) and at Γ (one valley, 0.06 eV higher).", "The sums count the calculated bands' states within 1.2 eV of the band edges, with BoltzTraP2's limit on the Fermi function's argument (fd._FD_XMAX) set to 60. For the second set, our script finds the mean squared velocity at each energy in bins of 0.005 meV, on up to eight randomly shifted k-meshes.", "BoltzTraP2 interpolated the bands from 237 k-points that symmetry leaves distinct, and misses further points near the edges by about 1 meV. The crystal's lattice planes lie up to 9.1 Å apart, so each k-point near a band edge was put on a line of 16 across the zone, at right angles to those planes. As a check, the sums were repeated with lines of half as many, and with a Fourier series that is smoother from one line to the next, each time with other random shifts. That changes the given tables of Seebeck coefficients and conductivities by 1% or less, with a coefficient's size taken as at least 86 μV/K and at most 500.", "The highest power factor is sought among the dopings of 10¹⁷ to 10²¹ per cm³ that give the coefficient the carriers' own sign, and leave the Fermi level within 0.5 eV of the gap. At 900 K it is still rising at one of those limits. At 300 K its coefficient is under 100 μV/K in size, so the carriers' own conduction of heat would leave a poor thermoelectric."]}, "run_times": {"this_property": ["r²SCAN+SOC single point with band energies, 5 runs (19 atoms, 32 k-points): from 13 s (bands at 5 k-points) to 2.4 min (bands at 70 k-points) on 16 vCPUs, summing to 4.0 min.", "Gaussian-process model of a hybrid's correction to the bands, 3 runs: 1 to 4 s each on 4 vCPUs (Intel Xeon), summing to 7 s.", "HSE06+SOC single point with band energies, 3 runs (19 atoms, 25 k-points, light settings): from 2.0 min (bands at 12 k-points) to 5.7 min (bands at 9 k-points) on 32 vCPUs, summing to 11 min.", "r²SCAN+SOC single point with band energies, 2 runs (19 atoms, 32 k-points): 2.3 min (bands at 82 k-points) and 2.4 min (bands at 83 k-points) on 16 vCPUs (Intel Xeon).", "BoltzTraP2, band interpolation and Boltzmann transport, 3 runs (19 atoms, 38 bands): from 49 s to 52 s (both of those: 237 irreducible k-points) on 4 vCPUs (Intel Xeon), summing to 2.5 min.", "BoltzTraP2, band interpolation and search for valleys (19 atoms, 38 bands, 78 irreducible k-points): 5 s on 4 vCPUs (Intel Xeon).", "Together these used 8.2 vCPU-hours."]}}